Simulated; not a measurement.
{"formula": "Sc8RhPd2", "space_group": "C2/m", "property": "surface energy and work function", "of": {"face": "(0 0 1)", "terminations": ["ScPd, with Sc at 0.85 Å beneath it as cut", "Sc, with Sc at 1.05 Å and Rh at 1.26 Å beneath it as cut"]}, "method": {"name": "r²SCAN on a slab", "program": "dft", "known_error": "In our r²SCAN tests, work functions were 0.2 eV too low on average and up to 0.7 (37 faces of 16 crystals), and five elements' mean surface energies within 21% of measurement; compounds' are untested."}, "notes": ["The surface stress is rough: in our test on one face of a metal, it went from 0.8 to 1.9 N/m with the mesh and the thickness.", "The cut breaks 31.6 Sc–Sc (3.12 to 3.65 Å), 10.5 Sc–Pd (2.67 to 3.00 Å) and 2.6 Sc–Rh (2.72 Å) bonds per nm², for the two new faces together.", "The slab's two sides differ, so its energy and stress are their means, and any pair of numbers is in the order of the terminations.", "The slab is bare and stoichiometric. A learned potential (PET-OMat) chose its cut and starting positions, from which r²SCAN relaxed it, with its middle held. A reconstruction may have been missed, and no other thickness was tried."], "values": {"mean_surface_energy_J_per_m2": 1.43, "work_function_eV": [3.14, 2.82], "mean_tensile_surface_stress_averaged_over_directions_N_per_m": 1.7, "outer_atoms_move_out_from_slab_middle_A": [{"Sc": -0.02, "Pd": -0.5}, {"Sc": -0.2}]}, "structure": {"cell": {"a": 15.891, "b": 4.777, "c": 6.373, "beta": 109.33}, "sites": [["Sc", "4i", 0.0964, 0, 0.4419], ["Sc", "4i", 0.1657, 0, 0.9642], ["Sc", "4i", 0.3042, 0, 0.7035], ["Sc", "4i", 0.4707, 0, 0.2096], ["Rh", "2a", 0, 0, 0], ["Pd", "4i", 0.3182, 0, 0.3049]], "relaxed_in": "r²SCAN", "starting_structure": "a calculated one from the Alexandria database", "slab": {"atoms": 22, "thickness_A": 12.0, "surface_cell": {"a": 4.78, "b": 8.3, "gamma": 73.3}}}, "ground_state": {"method": "r²SCAN", "program": "dft", "energy_above_hull_meV_per_atom": 19, "magnetic_order": "none"}, "notes_on_the_results": {"notes": ["Relaxing forms new Sc–Pd bonds of 2.86 Å in place of severed ones.", "Another cut of this face gives 1.48 J/m², as the mean of its two sides.", "Another cut of this face gives 1.5 J/m²."]}, "run_times": {"this_property": ["The learned potential PET-OMat, first guess at the structure, which DFT may not use (11 atoms): 14 s on 4 vCPUs (AMD EPYC).", "The learned potential PET-OMat, screening and relaxations of candidate slabs, 4 runs (at most 112 atoms): from 35 s (1 face) to 5.2 min (15 faces) on 16 vCPUs, summing to 7.8 min.", "r²SCAN relaxation in a fixed cell, 5 runs (cell with vacuum): from 44 s (22 atoms, 48 k-points, 5 steps) to 4.3 min (44 atoms, 24 k-points, 9 steps) on 16 vCPUs (Intel Xeon), summing to 10 min.", "r²SCAN single point, 9 runs: from 44 s (11 atoms, 924 k-points) to 2.1 min (44 atoms, 48 k-points, cell with vacuum) on 16 vCPUs (Intel Xeon), summing to 12 min.", "Together these used 8.0 vCPU-hours.", "These runs were for 5 cuts of its faces together."]}}